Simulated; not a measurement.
{"material": "GaS on Sb₂Te₃", "family": "stacked monolayers of unlike semiconductors", "design": {"first": "Sb2Te3", "second": "GaS"}, "what": "The band offsets of one monolayer on another. The barrier for an electron is the second sheet's conduction edge less the first's, and for a hole the first's valence edge less the second's. Where a sheet's two faces are of different elements, the one named last faces the other sheet. A polar sheet's free structure may be given either way up. No sheet's stability was tested. Structures are Cartesian, in Å.", "method": "Each free sheet is relaxed in r²SCAN+rVV10 within its structure type, after a rough relaxation in PBEsol. Its band edges against the vacuum are HSE06's, with r²SCAN's shift by spin–orbit coupling. A slightly strained common cell, relaxed in r²SCAN+rVV10, adds the dipole that joining makes. It stands for a twisted or incommensurate stack, on which the spacing and binding depend. The sheets' mixing of states and screening of each other are left out, as are excitons, and an alloy is one ordered cell. All is in VASP, without spin polarisation.", "check_against_measurements": {"summary": "No barrier for electrons was scored against a measurement in this family. Five between dichalcogenides of Mo, W or Pt were missed by 0.07 eV on average (Baranowski 2017, Li 2021, Catanzaro 2023, Zhao 2024, Zhang 2025). The one that was found for another sheet, from MoS₂ into BN, is converted from two measurements for holes that disagree (Xing 2020, Huberich 2026), and the calculation is 1.3 eV under their mean. The barrier for holes failed its check, mostly through doubtful measurements that it missed by up to 2.8 eV, as from WSe₂ into SnS₂ (Zribi 2019). It was 0.4 to 0.5 eV too small into BN from three dichalcogenides (Ulstrup 2019, Sushko 2020, Magorrian 2022), and 0.4 too large from MoSe₂ into PbI₂ (Xiao 2020). From WS₂ into GaS it is 0.97 eV, against 0.58 for stoichiometric GaS and 0.92 for a sulphur-poor film (Lu 2021). The least change below is a guess from those misses. No binding energy was checked.", "properties": {"barrier for electrons": {"bar": "unchecked", "least_change_taken_as_resolved": "0.6 eV"}}, "failed": {"barrier for holes": "an error in a change of 1.12 eV, against a bar of 0.35 and 1.07 for predicting no change, mostly through three doubtful measurements among nine"}}, "first": {"name": "Sb2Te3", "formula": "Sb2Te3", "structure_type": "five planes, like Bi₂Te₃", "edges_against_the_facing_vacuum_eV": {"r2SCAN": {"valence": -5.108, "conduction": -4.169}, "HSE06": {"valence": -5.252, "conduction": -4.156}, "HSE06_with_spin_orbit_shift": {"valence": -5.186, "conduction": -4.468}}, "edges_in_this_cell's_zone": ["0.35 Å⁻¹ from Γ", "Γ"], "gap_eV": 0.718, "least_direct_gap_eV": 0.953, "vacuum_rise_from_far_to_facing_side_eV": 0.0, "before_relaxing": {"symbols": ["Te", "Sb", "Te", "Sb", "Te"], "cell": [[4.245, 0.0, 0.0], [-2.1225, 3.676278, 0.0], [0.0, 0.0, 19.66]], "positions": [[0.0, 0.0, 7.0], [0.0, 2.450852, 8.415], [2.1225, 1.225426, 9.83], [0.0, 0.0, 11.245], [0.0, 2.450852, 12.66]]}, "relaxed": {"symbols": ["Te", "Sb", "Te", "Sb", "Te"], "cell": [[4.262789, 0.0, 0.0], [-2.131394, 3.691684, 0.0], [0.0, 0.0, 21.381159]], "positions": [[0.0, 0.0, 7.0], [0.0, 2.461122, 8.701821], [2.131394, 1.230561, 10.690579], [-0.0, 0.0, 12.679337], [0.0, 2.461122, 14.381159]]}}, "second": {"name": "GaS", "formula": "GaS", "structure_type": "like GaSe, with pairs of bonded cations", "edges_against_the_facing_vacuum_eV": {"r2SCAN": {"valence": -6.477, "conduction": -3.628}, "HSE06": {"valence": -6.811, "conduction": -3.51}, "HSE06_with_spin_orbit_shift": {"valence": -6.807, "conduction": -3.509}}, "edges_in_this_cell's_zone": ["0.34 Å⁻¹ from Γ", "M"], "gap_eV": 3.297, "least_direct_gap_eV": 3.82, "vacuum_rise_from_far_to_facing_side_eV": 0.0, "before_relaxing": {"symbols": ["S", "Ga", "Ga", "S"], "cell": [[3.4958, 0.0, 0.0], [-1.7479, 3.027452, 0.0], [0.0, 0.0, 18.517846]], "positions": [[0.0, 2.018301, 7.0], [0.0, 0.0, 8.038923], [0.0, 0.0, 10.478923], [0.0, 2.018301, 11.517846]]}, "relaxed": {"symbols": ["S", "Ga", "Ga", "S"], "cell": [[3.574396, 0.0, 0.0], [-1.787198, 3.095518, 0.0], [0.0, 0.0, 18.595889]], "positions": [[-0.0, 2.063679, 7.0], [-0.0, 0.0, 8.078039], [-0.0, 0.0, 10.51785], [-0.0, 2.063679, 11.595889]]}}, "alignment": "type I, with both carriers lowest in Sb₂Te₃", "barriers_from_first_into_second_eV": {"electron": 0.96, "hole": 1.62}, "stack": {"principal_strains": [[-0.0158, -0.0158], [0.0165, 0.0165]], "spacing_A": 3.612, "rigid_binding_meV_per_A2": 13.35, "rise_of_second_sheet_by_the_dipole_eV": 0.001, "before_relaxing": {"symbols": ["Te", "Sb", "Te", "Sb", "Te", "Te", "Sb", "Te", "Sb", "Te", "Te", "Sb", "Te", "Sb", "Te", "S", "Ga", "Ga", "S", "S", "Ga", "Ga", "S", "S", "Ga", "Ga", "S", "S", "Ga", "Ga", "S"], "cell": [[7.267027, 0.0, 0.0], [-3.633514, 6.293429, 0.0], [0.0, 0.0, 29.469048]], "positions": [[-0.0, 4.19562, 7.0], [2.422341, 4.19562, 8.701821], [1.211171, 2.09781, 10.690579], [-0.0, 4.19562, 12.679337], [2.422341, 4.19562, 14.381159], [0.0, 0.0, 7.0], [2.422342, 0.0, 8.701821], [-2.422343, 4.19562, 10.690579], [0.0, 0.0, 12.679337], [2.422342, 0.0, 14.381159], [3.633513, 2.09781, 7.0], [-1.211172, 2.09781, 8.701821], [4.844684, 1e-06, 10.690579], [3.633513, 2.09781, 12.679337], [-1.211172, 2.09781, 14.381159], [0.31, 2.26781, 22.469048], [-1.506757, 3.316715, 21.391009], [-1.506757, 3.316715, 18.951198], [0.31, 2.26781, 17.873159], [3.943513, 2.26781, 22.469048], [2.126756, 3.316715, 21.391009], [2.126756, 3.316715, 18.951198], [3.943513, 2.26781, 17.873159], [-1.506757, 5.414524, 22.469048], [0.31, 0.17, 21.391009], [0.31, 0.17, 18.951198], [-1.506757, 5.414524, 17.873159], [2.126756, 5.414524, 22.469048], [3.943513, 0.17, 21.391009], [3.943513, 0.17, 18.951198], [2.126756, 5.414524, 17.873159]]}, "relaxed": {"symbols": ["Te", "Sb", "Te", "Sb", "Te", "Te", "Sb", "Te", "Sb", "Te", "Te", "Sb", "Te", "Sb", "Te", "S", "Ga", "Ga", "S", "S", "Ga", "Ga", "S", "S", "Ga", "Ga", "S", "S", "Ga", "Ga", "S"], "cell": [[7.267027, 0.0, 0.0], [-3.633514, 6.293429, 0.0], [0.0, 0.0, 29.617911]], "positions": [[-0.001117, 4.198445, 7.000686], [2.422194, 4.199178, 8.725634], [1.207205, 2.099866, 10.731584], [0.000175, 4.196112, 12.732842], [2.425777, 4.184731, 14.464566], [-0.001021, 0.002043, 7.002624], [2.421294, 0.000821, 8.726267], [-2.421528, 4.201825, 10.728353], [-0.001615, 0.004375, 12.733462], [2.427604, 0.017457, 14.458157], [3.633036, 2.100369, 7.0], [6.054395, 2.100428, 8.725598], [4.84532, -0.000672, 10.729445], [3.632227, 2.100525, 12.739288], [6.044915, 2.09942, 14.469015], [0.311883, 2.266824, 22.616869], [-1.506601, 3.308865, 21.566933], [-1.506246, 3.303834, 19.125168], [0.318872, 2.268992, 18.072549], [3.943319, 2.266193, 22.617911], [2.128047, 3.313846, 21.566661], [2.131064, 3.314631, 19.122711], [3.942289, 2.265798, 18.062738], [-1.506236, 5.410395, 22.614152], [0.310124, 0.167416, 21.568106], [0.310309, 0.169984, 19.127029], [-1.508364, 5.405835, 18.087069], [2.126703, 5.413732, 22.615633], [3.942671, 0.167958, 21.567236], [3.942223, 0.171778, 19.124842], [2.126744, 5.422342, 18.07964]]}}, "run_times": ["r²SCAN+rVV10 relaxation of a free sheet in VASP, on 8×8 k-points (5 atoms): 645 s on 16 vCPUs (Intel Xeon).", "r²SCAN and HSE06 bands of a free sheet in VASP, on 12×12 k-points (5 atoms): 214 s on 16 vCPUs (Intel Xeon).", "r²SCAN bands of a free sheet with spin–orbit coupling in VASP, on 24×24 k-points (5 atoms): 425 s on 16 vCPUs (AMD EPYC).", "r²SCAN+rVV10 relaxation of a free sheet in VASP, on 9×9 k-points (4 atoms): 364 s on 16 vCPUs (AMD EPYC).", "r²SCAN and HSE06 bands of a free sheet in VASP, on 18×18 k-points (4 atoms): 616 s on 16 vCPUs (AMD EPYC).", "r²SCAN bands of a free sheet with spin–orbit coupling in VASP, on 36×36 k-points (4 atoms): 1,015 s on 16 vCPUs (AMD EPYC).", "r²SCAN+rVV10 search for the stack's spacing in VASP, on 3×3 k-points (31 atoms): 970 s on 16 vCPUs (AMD EPYC).", "r²SCAN+rVV10 relaxation of the stack in VASP, on 3×3 k-points (31 atoms): 1,144 s on 16 vCPUs (Intel Xeon).", "r²SCAN+rVV10 energy and dipole of the stack in VASP, on 3×3 k-points (31 atoms): 253 s on 16 vCPUs (AMD EPYC).", "r²SCAN+rVV10 energy and dipole of the stack's lower sheet in VASP, on 3×3 k-points (15 atoms): 242 s on 16 vCPUs (AMD EPYC).", "r²SCAN+rVV10 energy and dipole of the stack's upper sheet in VASP, on 3×3 k-points (16 atoms): 306 s on 16 vCPUs (AMD EPYC)."]}